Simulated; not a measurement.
{"formula": "La2Cu4Ga3Ge", "space_group": "P-4m2", "property": "plasma frequency and Fermi velocity", "method": {"name": "r²SCAN", "program": "The DFT code and BoltzTraP2 26.3.1", "known_error": "In our tests on 28 metals, its plasma frequencies missed the measured ones by 13% in the median and were mostly too high, most of all in the magnets Fe and FeSn, at 1.7 and 2.6 times the measured."}, "notes": ["BoltzTraP2 interpolated the bands from 288 irreducible k-points. The sums over the Fermi surface are at 300 K, without spin–orbit coupling. The plasma frequency is Drude's, unscreened. All electrons are taken to have one mean free path λ, which isn't calculated. Correlations that make electrons heavier are left out."], "structure": {"cell": {"a": 4.279, "c": 9.986}, "sites": [["La", "2g", 0, 0.5, 0.2486], ["Cu", "1a", 0, 0, 0], ["Cu", "1b", 0.5, 0.5, 0], ["Cu", "2g", 0, 0.5, 0.6282], ["Ga", "1c", 0.5, 0.5, 0.5], ["Ga", "2g", 0, 0.5, 0.8756], ["Ge", "1d", 0, 0, 0.5]], "relaxed_in": "r²SCAN", "starting_structure": "a calculated one from the Alexandria database"}, "values": {"plasma_frequency_eV": 4.4, "rms_fermi_velocity_1e5_m_per_s": 5.3, "resistivity_times_mean_free_path_1e-16_ohm_m2": 14.4, "lowest_plasma_frequency_eV": 3.17, "highest_plasma_frequency_eV": 4.9, "resistivity_times_mean_free_path_along_best_axis_1e-16_ohm_m2": 11.8, "resistivity_times_mean_free_path_along_worst_axis_1e-16_ohm_m2": 26.3}, "ground_state": {"method": "r²SCAN", "program": "dft", "energy_above_hull_meV_per_atom": 49, "magnetic_order": "none"}, "notes_on_the_results": {"notes": ["The plasma frequency is 4.90 eV in the ab plane and 3.17 along c, with a root mean square of 4.40. On their own k-mesh, these sums have 0.48 states per eV and atom at the Fermi level.", "The resistivity times λ is 11.8 × 10⁻¹⁶ Ω m² in the ab plane and 26.3 along c, with a harmonic mean of 14.4."]}, "run_times": {"this_property": ["r²SCAN single point with band energies (10 atoms, 256 k-points, bands at 50 k-points): 30 s on 4 vCPUs (AMD EPYC).", "r²SCAN single point with band energies, 4 runs (10 atoms, 256 k-points): from 14 s (bands at 126 k-points) to 37 s (bands at 320 k-points) on 16 vCPUs (AMD EPYC), summing to 1.8 min.", "BoltzTraP2, band interpolation and Boltzmann transport, 3 runs (10 atoms, 6 bands): from 5 s (50 irreducible k-points) to 5 s (288 irreducible k-points) on 4 vCPUs (Intel Xeon), summing to 15 s.", "Together these used 31 vCPU-minutes."]}}